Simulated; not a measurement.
{"formula": "Ag", "space_group": "Fm-3m", "property": "electron–phonon coupling and superconductivity", "method": {"name": "Harmonic phonons and their coupling to the electrons by linear response in r²SCAN, without spin–orbit coupling, and then the isotropic Eliashberg equations, with an assumed μ* of 0.13, the conventional value (arXiv:cond-mat/9604124), which we take at the phonons' root mean square energy", "program": "dft", "known_error": "In our tests on 39 superconductors it gave 0.3 to 5.5 times the measured transition temperature, and typically 1.3 times, on 20 its λ was typically 1.5 times the value inferred from experiment, and a few metals that hardly superconduct, or don't, got transitions of up to 12 K."}, "notes": ["The mesh of phonons stands for a supercell 15 Å wide. The electrons' smearing of 0.4 eV, with which the phonons were calculated, can hide a weak charge-density wave.", "A transition temperature of zero means that none was found down to 0.1 K."], "caution": "Some of these results are doubtful; see the notes after them.", "values": {"electron_phonon_coupling_lambda": 0.14, "most_strongly_coupled_share_of_the_zone_that_gives_half_of_lambda_percent": 37, "superconducting_temperature_K": 0.0, "superconducting_temperature_at_other_mu_star_K": {"0.10": 0, "0.16": 0}, "superconducting_temperature_anisotropic_K": 0.0, "sommerfeld_coefficient_with_phonon_enhancement_mJ_per_K2_per_mol_of_formula_units": 0.69, "states_of_both_spins_at_fermi_level_per_eV_per_atom": 0.26, "plasma_energy_eV": 9.3, "root_mean_square_fermi_speed_1e6_m_per_s": 1.49, "coupling_weighted_logarithmic_mean_phonon_energy_meV": 12, "coupling_weighted_root_mean_square_phonon_energy_meV": 14, "lambda_times_mean_square_phonon_energy_meV2": 26, "phonon_energy_below_which_half_of_lambda_lies_meV": 13, "highest_phonon_energy_meV": 21}, "measured": ["The measured Sommerfeld coefficient is 0.64 mJ/K² per mole of formula units, below 3 K, from the heat capacity (quoted by Borchert et al., Inorganic Chemistry, 2026).", "A measured coefficient includes the enhancement of the electrons' mass by phonons and by spin fluctuations.", "Measured: Sommerfeld coefficient 0.65 mJ/(K²·mol of atoms) (fcc).", "Measured: Sommerfeld coefficient 0.67 mJ/(K²·mol of atoms) (low-temperature calorimetry).", "Measured: electron–phonon coupling constant 0.13 (recommended thermodynamic lambda).", "Measured: electron–phonon coupling constant 0.1 (point-contact (transport-like) lambda, free-electron model, point-contact spectroscopy).", "Measured: plasma energy 8.88 eV (Drude fit to reflectance).", "Measured: plasma energy 9 eV (approximate, Drude plasma energy).", "Measured: plasma energy 9.01 eV."], "structure": {"cell": {"a": 4.105}, "sites": [["Ag", "4a", 0, 0, 0]], "relaxed_in": "r²SCAN", "starting_structure": "a measured one from the Crystallography Open Database"}, "ground_state": {"method": "r²SCAN", "program": "dft", "energy_above_hull_meV_per_atom": 0, "magnetic_order": "none"}, "notes_on_the_results": {"notes": ["With an eighth of the points on the mesh for the Fermi surface, λ comes out 1% higher. The full mesh's density of states is within 3% of the converged one. The phonons' own mesh wasn't refined. The phonons were calculated directly at none of the wavevectors that would double the primitive cell, so an instability there could be missed."]}, "run_times": {"this_property": ["r²SCAN single point (1 atom, 8×8×8 k-mesh): 1 s on 4 vCPUs (AMD EPYC).", "r²SCAN relaxation, 2 runs (1 atom, 4 steps): 3 s (17×17×17 k-mesh) and 6 s (23×23×23 k-mesh) on 4 vCPUs (AMD EPYC).", "r²SCAN DFPT electron–phonon coupling with its ground state, Boltzmann resistivity and Eliashberg equations (1 atom, 15×15×15 k-mesh, 5×5×5 q-mesh, 40×40×40 fine k- and q-mesh): 3.0 min on 16 vCPUs (AMD EPYC).", "Together these used 48 vCPU-minutes."]}}